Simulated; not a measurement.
{"formula": "BaY(BO3)2", "space_group": "R-3", "property": "magnetic ordering temperature, exchange couplings and magnons", "method": {"name": "r²SCAN linear response, with a classical Monte Carlo", "program": "The DFT code and UppASD 6.0.2"}, "notes": ["These values belong to the calculated collinear order, which may well not be the real one, and another order would have others.", "The spins are turned slightly, with all the electrons free to relax, and the energy is mapped on E = −Σ J e·e over pairs of unit vectors, so a positive J favours parallel spins.", "The Curie–Weiss temperature is much rougher than an ordering temperature, and can have the wrong sign where couplings compete.", "A coupling's neighbours are the number of such pairs that an atom of its first site has, on average.", "The remaining notes are on the crystal's structure and ground state.", "r²SCAN can give a metal moments that are too large, or that the real one lacks, and can choose the wrong order."], "caution": "Some of these results are doubtful; see the notes after them.", "structure": {"cell": {"a": 5.284, "c": 17.82}, "sites": [["Ba", "3a", 0, 0, 0], ["Y", "3b", 0, 0, 0.5], ["B", "6c", 0, 0, 0.2426], ["O", "18f", 0.0472, 0.4506, 0.9102]], "relaxed_in": "r²SCAN", "starting_structure": "a calculated one from the Alexandria database"}, "values": {"curie_temperature_K": 58, "mean_field_temperature_K": 141, "curie_weiss_temperature_K": 141, "model_keeps_the_order": true, "magnon_bandwidth_meV": 636, "spin_wave_stiffness_meV_Å2": 406, "exchange_stiffness_pJ_per_m": 1.1, "mean_spins_with_what_they_induce_μB": {"O": 0.17}, "chief_couplings": [{"pair": "O–O", "distance_Å": 2.36, "neighbours": 2, "J_meV": 14.7}, {"pair": "O–O", "distance_Å": 3.09, "neighbours": 2, "J_meV": 0.7}, {"pair": "O–O", "distance_Å": 3.27, "neighbours": 2, "J_meV": 0.24}, {"pair": "O–O", "distance_Å": 3.32, "neighbours": 1, "J_meV": -0.01}, {"pair": "O–O", "distance_Å": 3.49, "neighbours": 1, "J_meV": -0.14}, {"pair": "O–O", "distance_Å": 3.92, "neighbours": 2, "J_meV": 0.13}, {"pair": "O–O", "distance_Å": 3.92, "neighbours": 2, "J_meV": 0.01}, {"pair": "O–O", "distance_Å": 4.5, "neighbours": 1, "J_meV": 0.8}, {"pair": "O–O", "distance_Å": 4.5, "neighbours": 1, "J_meV": 0.3}, {"pair": "O–O", "distance_Å": 5.28, "neighbours": 2, "J_meV": 0.46}, {"pair": "O–O", "distance_Å": 5.28, "neighbours": 2, "J_meV": 0.25}, {"pair": "O–O", "distance_Å": 5.28, "neighbours": 2, "J_meV": -0.02}, {"pair": "O–O", "distance_Å": 5.56, "neighbours": 1, "J_meV": 0.8}, {"pair": "O–O", "distance_Å": 5.56, "neighbours": 1, "J_meV": 0.0}]}, "ground_state": {"method": "r²SCAN", "program": "dft", "energy_above_hull_meV_per_atom": 107, "magnetic_order": "ferromagnetic", "kind_of_order_is_decided_in_this_method": false}, "notes_on_the_results": {"notes": ["No d or f shell in it has a moment of over 0.25 μB, so the model takes the atoms with the largest moments for its spins. Such moments needn't act as rigid spins, so its temperatures may be far off.", "An oxide or a halide without a gap is often a false metal, whose couplings can be far from the real crystal's.", "In this calculation it is a metal.", "All of one atom's couplings add up to: O +36.3 meV. The model fades them out between 12 and 24 Å, and each sum is of the faded ones, though the chief couplings are given whole.", "In the model this order is stable against every small turn, so no spiral, canting or other order lies lower.", "Moments this small change their size as they turn, which the model leaves out, so the temperatures may be wrong by a factor of two or more.", "The magnons are from linear spin-wave theory without anisotropy. Their stiffness is the geometric mean of three principal values that run from 190 to 590 meV Å². The higher magnons would be broadened by the electrons' spin flips. The model holds these small moments at a fixed size, so its magnons may be far off.", "The response is on a k-mesh of 675 points, with a smearing of 0.1 eV.", "A metal's distant couplings converge slowly. In our test on 142 metals of up to 16 atoms, by the force theorem, a k-mesh 1.5 times as fine, with the couplings faded out by 36 Å, changed the mean-field temperature by a median 1%. It changed those stiffnesses and magnon speeds that we would give as values by a median 3%, and one in ten by over 14%, and it reversed the order's stability against small turns in 9 of the metals.", "The remaining notes are on the crystal's structure and ground state.", "The magnetic order is undecided, since a rougher run with opposed spins, which are slight within the atomic spheres, ended near or below parallel spins and wasn't followed up.", "The crystal's carriers and moments are those of holes in its anions' p bands. A functional without exact exchange spreads such holes too far, and so can a hybrid on the same symmetric structure. A real crystal would probably trap them, on single anions or in bonds between two, and not be a magnetic metal."]}, "run_times": {"this_property": ["r²SCAN single point (10 atoms, 100 k-points, spin-polarised, light settings): 9 s on 4 vCPUs (AMD EPYC).", "r²SCAN single point with exchange couplings (10 atoms, 675 k-points, spin-polarised): 9.1 min on 8 vCPUs (Intel Xeon).", "UppASD, classical Heisenberg Monte Carlo temperature scan with the model's ground state and spin waves (6 spins and 7,233 couplings per cell, supercells of some thousands of spins): 5.2 min on 2 vCPUs (AMD EPYC).", "Together these used 84 vCPU-minutes."]}}